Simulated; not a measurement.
{"formula": "Ca6HfS8", "space_group": "Fm-3m", "property": "band gap under pressure", "method": {"name": "r²SCAN, from cells of slightly less and more volume with the shape and atoms relaxed, at 0 K", "program": "dft", "known_error": "In our tests of r²SCAN on nine mostly stiff crystals without moments, the gap's dE/d ln V was on average 1.0 eV from the measured one and its dE/dP 7 meV per GPa, though a soft crystal's error per GPa can be many times that."}, "notes": ["The slopes leave out spin–orbit coupling, which can change them.", "The remaining notes are on the crystal's structure and ground state.", "The gap in r²SCAN is typically 20 to 30% too narrow, by our tests."], "structure": {"cell": {"a": 11.3}, "sites": [["Ca", "24d", 0, 0.25, 0.25], ["Hf", "4a", 0, 0, 0], ["S", "8c", 0.25, 0.25, 0.25], ["S", "24e", 0.2283, 0, 0]], "relaxed_in": "r²SCAN", "starting_structure": "a calculated one, made by putting other elements into a structure from the Materials Project or the Crystallography Open Database and relaxing it with the learned potential PET-OMat"}, "values": {"gap_slope_with_pressure_meV_per_GPa": -41.6, "gap_slope_with_log_volume_eV": 2.29, "least_direct_gap_slope_with_log_volume_eV": 2.29, "hydrostatic_bulk_modulus_GPa": 55.1}, "ground_state": {"method": "r²SCAN", "program": "dft", "energy_above_hull_meV_per_atom": 0, "band_gap_eV": 2.68, "band_gap_with_spin_orbit_eV": 2.61, "magnetic_order": "none"}, "notes_on_the_results": {"notes": ["With 2% less and more volume (steps of 0.02 in ln V), and the shape and atoms relaxed, the pressure changes by +1.14 and −1.06 GPa, which is a bulk modulus of 55.1 GPa.", "The r²SCAN gap changes by −48 meV when squeezed and by +44 meV when stretched, so dE/d ln V is 2.29 eV and dE/dP is −41.6 meV per GPa.", "The gap stays direct, so the least direct gap has nearly the same slope."]}, "run_times": {"this_property": ["r²SCAN relaxation in a fixed cell, 3 runs (15 atoms, 5×5×5 k-mesh): from 6 s (1 step) to 10 s (3 steps) on 16 vCPUs (AMD EPYC), summing to 24 s.", "r²SCAN single point with band energies, 3 runs (15 atoms, 3×3×3 k-mesh, bands at 8 k-points): 8 to 10 s each on 4 vCPUs (AMD EPYC), summing to 27 s.", "Together these used 8.2 vCPU-minutes."]}}